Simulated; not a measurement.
{"series": "One layer on PtS₂, antiparallel, on a common lattice", "what_changes": "the upper layer", "about": "These values are gathered from the members' own records, and the series may have further members that aren't given here. A pair of members is compared in the methods that have both. The methods disagree on it if two put it in opposite orders, each by more than any stated margin, and it's otherwise too close to tell if one is within that margin. Signs are counted likewise. A percentage is null where the mean size is within the margin. Agreement between methods doesn't show that they're right.", "quantities": [{"quantity": "the size of the change in the potential's step between the two hollow stackings, in mV", "methods_and_checks": ["Plane-wave PAW DFT in VASP, for free-standing layers with static nuclei, each in its method's own structure. Any values in HSE06 or the RPA are instead single points on the r²SCAN+rVV10 structures. Each layer's type of structure is assumed, and it may never have been made in that form. r²SCAN+rVV10's steps are 10% off measured ones in bilayers and 20% in thicker stacks, for BN and dichalcogenides. It puts MoS₂'s above those of WS₂, MoSe₂ and WSe₂, where the one study of all four puts it lowest. Barriers, binding energies and gaps weren't checked against measurements, and the one wall's width that was is 51% too large. "], "members": [{"member": "CdI₂-type ZnCl₂", "note": "Its own record lists a doubt.", "r²SCAN+rVV10": 59.4, "LDA": 106.2, "HSE06-D3(BJ)": 48.8}, {"member": "GaSe-type AlS", "r²SCAN+rVV10": 70.8, "LDA": 123.9, "HSE06-D3(BJ)": 58.4}, {"member": "H-WTe₂", "r²SCAN+rVV10": 178.2, "LDA": 275.3, "HSE06-D3(BJ)": 180.7}, {"member": "MgCl₂", "r²SCAN+rVV10": 42.6, "LDA": 77.2, "HSE06-D3(BJ)": 34.0}, {"member": "PtSSe (Se–Pt–S from the bottom)", "r²SCAN+rVV10": 176.0, "LDA": 252.6, "HSE06-D3(BJ)": 176.7}, {"member": "PtSSe (S–Pt–Se from the bottom)", "r²SCAN+rVV10": 194.5, "LDA": 272.7, "HSE06-D3(BJ)": 190.0}, {"member": "PtS₂", "r²SCAN+rVV10": 191.3, "LDA": 280.2, "HSE06-D3(BJ)": 183.7}], "agreement": {"margin": 1.0, "all methods": {"on_each_member's_sign": {"agree": 7, "disagree": 0}, "on_each_pair's_order": {"agree": 19, "disagree": 2}}, "LDA against r²SCAN+rVV10": {"on_each_member's_sign": {"agree": 7, "disagree": 0}, "on_each_pair's_order": {"agree": 19, "disagree": 2}, "mean_difference": 67.9, "mean_absolute_difference_as_percent_of_the_mean_size": 52.1, "mean_absolute_difference_in_changes_between_members_as_percent_of_their_mean_size": 35.9}, "HSE06-D3(BJ) against r²SCAN+rVV10": {"on_each_member's_sign": {"agree": 7, "disagree": 0}, "on_each_pair's_order": {"agree": 21, "disagree": 0}, "mean_difference": -5.79, "mean_absolute_difference_as_percent_of_the_mean_size": 5.1, "mean_absolute_difference_in_changes_between_members_as_percent_of_their_mean_size": 8.6}}}, {"quantity": "the barrier to sliding out of the lower hollow, in meV per cell"}, {"quantity": "the binding energy, in meV/Å²"}, {"quantity": "the spacing in the lower hollow, in Å", "methods_and_checks": ["Plane-wave PAW DFT in VASP, for free-standing layers with static nuclei, each in its method's own structure. Any values in HSE06 or the RPA are instead single points on the r²SCAN+rVV10 structures. Each layer's type of structure is assumed, and it may never have been made in that form. r²SCAN+rVV10's steps are 10% off measured ones in bilayers and 20% in thicker stacks, for BN and dichalcogenides. It puts MoS₂'s above those of WS₂, MoSe₂ and WSe₂, where the one study of all four puts it lowest. Barriers, binding energies and gaps weren't checked against measurements, and the one wall's width that was is 51% too large. "], "members": [{"member": "CdI₂-type ZnCl₂", "note": "Its own record lists a doubt.", "r²SCAN+rVV10": 3.115, "LDA": 2.959}, {"member": "GaSe-type AlS", "r²SCAN+rVV10": 3.112, "LDA": 2.857}, {"member": "H-WTe₂", "r²SCAN+rVV10": 3.154, "LDA": 2.851}, {"member": "MgCl₂", "r²SCAN+rVV10": 3.138, "LDA": 2.926}, {"member": "PtSSe (Se–Pt–S from the bottom)", "r²SCAN+rVV10": 2.972, "LDA": 2.661}, {"member": "PtSSe (S–Pt–Se from the bottom)", "r²SCAN+rVV10": 2.868, "LDA": 2.576}, {"member": "PtS₂", "r²SCAN+rVV10": 2.922, "LDA": 2.634}], "agreement": {"margin": 0.005, "all methods": {"on_each_member's_sign": {"agree": 7, "disagree": 0}, "on_each_pair's_order": {"agree": 16, "disagree": 4, "too_close_to_tell": 1}}, "LDA against r²SCAN+rVV10": {"on_each_member's_sign": {"agree": 7, "disagree": 0}, "on_each_pair's_order": {"agree": 16, "disagree": 4, "too_close_to_tell": 1}, "mean_difference": -0.26, "mean_absolute_difference_as_percent_of_the_mean_size": 8.5, "mean_absolute_difference_in_changes_between_members_as_percent_of_their_mean_size": 47.7}}}, {"quantity": "the gap in the hollow that is lower in r²SCAN+rVV10, in eV", "methods_and_checks": ["Plane-wave PAW DFT in VASP, for free-standing layers with static nuclei, each in its method's own structure. Any values in HSE06 or the RPA are instead single points on the r²SCAN+rVV10 structures. Each layer's type of structure is assumed, and it may never have been made in that form. r²SCAN+rVV10's steps are 10% off measured ones in bilayers and 20% in thicker stacks, for BN and dichalcogenides. It puts MoS₂'s above those of WS₂, MoSe₂ and WSe₂, where the one study of all four puts it lowest. Barriers, binding energies and gaps weren't checked against measurements, and the one wall's width that was is 51% too large. "], "members": [{"member": "CdI₂-type ZnCl₂", "note": "Its own record lists a doubt.", "r²SCAN+rVV10": 2.014, "LDA": 1.748, "HSE06": 2.681}, {"member": "GaSe-type AlS", "r²SCAN+rVV10": 1.713, "LDA": 1.464, "HSE06": 2.292}, {"member": "H-WTe₂", "r²SCAN+rVV10": 0.676, "LDA": 0.85, "HSE06": 0.974}, {"member": "MgCl₂", "r²SCAN+rVV10": 1.993, "LDA": 1.726, "HSE06": 2.632}, {"member": "PtSSe (Se–Pt–S from the bottom)", "r²SCAN+rVV10": 1.243, "LDA": 0.843, "HSE06": 1.734}, {"member": "PtSSe (S–Pt–Se from the bottom)", "r²SCAN+rVV10": 1.088, "LDA": 0.677, "HSE06": 1.635}, {"member": "PtS₂", "r²SCAN+rVV10": 1.356, "LDA": 0.916, "HSE06": 1.944}], "agreement": {"margin": 0.02, "all methods": {"on_each_member's_sign": {"agree": 7, "disagree": 0}, "on_each_pair's_order": {"agree": 18, "disagree": 1, "too_close_to_tell": 2}}, "LDA against r²SCAN+rVV10": {"on_each_member's_sign": {"agree": 7, "disagree": 0}, "on_each_pair's_order": {"agree": 19, "disagree": 1, "too_close_to_tell": 1}, "mean_difference": -0.266, "mean_absolute_difference_as_percent_of_the_mean_size": 21.9, "mean_absolute_difference_in_changes_between_members_as_percent_of_their_mean_size": 36.5}, "HSE06 against r²SCAN+rVV10": {"on_each_member's_sign": {"agree": 7, "disagree": 0}, "on_each_pair's_order": {"agree": 21, "disagree": 0}, "mean_difference": 0.544, "mean_absolute_difference_as_percent_of_the_mean_size": 37.8, "mean_absolute_difference_in_changes_between_members_as_percent_of_their_mean_size": 22.9}}}]}